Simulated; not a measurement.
{"formula": "K5HCl4", "space_group": "R-3m", "property": "refractive index and optical absorption", "method": {"name": "r²SCAN+rVV10 by independent particles, moved to HSE06's gap, without excitons, local fields, phonons or spin–orbit coupling", "program": "dft", "known_error": "In our tests on 54 crystals with direct gaps over 1.2 eV, it missed the refractive index measured below the gap by 3% on average, while Abbe numbers were about a quarter too high, and absorption near the edge was often only half the measured."}, "notes": ["The onsets rest on HSE06's gap, which is too narrow in such halides, and leave out excitons, which lower a real edge and so take back part of that error. In our tests on five, that gap lay from 1.5 eV under the measured edge of absorption to 0.3 above it.", "Coordinates of k are in the reciprocal axes of the conventional cell.", "The remaining notes are on the crystal's structure and ground state.", "The gap in r²SCAN+rVV10 is typically 20 to 30% too narrow, by our tests."], "structure": {"cell": {"a": 4.334, "c": 53.247}, "sites": [["K", "3a", 0, 0, 0], ["K", "6c", 0, 0, 0.1955], ["K", "6c", 0, 0, 0.4023], ["H", "3b", 0, 0, 0.5], ["Cl", "6c", 0, 0, 0.1034], ["Cl", "6c", 0, 0, 0.2989]], "relaxed_in": "r²SCAN+rVV10", "starting_structure": "a calculated one from the Alexandria database"}, "values": {"refractive_index_at_long_wavelengths": 1.55, "electronic_permittivity": 2.41, "refractive_index_at_589_nm": 1.57, "birefringence_at_long_wavelengths": 0.0, "birefringence_at_589_nm": 0.0, "abbe_number": 39, "onset_of_direct_absorption_at_1_per_μm_eV": 5.38, "onset_above_band_gap_eV": 0.69, "onset_of_direct_absorption_at_10_per_μm_eV": 5.45, "direct_absorption_at_589_nm_per_μm": 0, "efficiency_of_an_ideal_solar_cell_0.5_μm_thick_by_direct_absorption_percent": 0.0}, "ground_state": {"method": "r²SCAN+rVV10", "program": "dft", "energy_above_hull_meV_per_atom": 8, "magnetic_order": "none"}, "notes_on_the_results": {"notes": ["Every transition is moved up by 0.69 eV, which makes the least direct gap 5.33 eV, as in HSE06. The band gap in HSE06 is 4.70 eV, and without phonons nothing is absorbed between the two.", "The transition across r²SCAN+rVV10's least direct gap, at the zone-boundary point k = (0, 0, 1.5), is allowed: its Kane energy 2|p|²/m is 1.06 eV, as a mean over polarisations (0.00 across c and 3.2 along c).", "The polarisations' onsets lie close together: their spread, from where one reaches 1 per μm to where all do, is 0.06 eV.", "Up to 12 eV, the mean ε₂, smoothed by 0.1 eV, has peaks of 1.2 at 5.8 eV and 3.5 at 9.2 eV."]}, "run_times": {"this_property": ["HSE06 single point with band energies (10 atoms, 25 k-points, bands at 4 k-points): 13 s on 16 vCPUs (Intel Xeon).", "r²SCAN+rVV10 single point with independent-particle optics (10 atoms, 100 k-points, 89 bands, k·p interpolation between the k-points): 35 s on 4 vCPUs (Intel Xeon).", "r²SCAN+rVV10 single point with independent-particle optics (10 atoms, 100 k-points, 1 k-point for the optics, 29 empty bands): 25 s on 4 vCPUs (Intel Xeon).", "Together these used 7.5 vCPU-minutes."]}}